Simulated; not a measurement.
{"formula": "LiPrGe2", "space_group": "Pnma", "property": "orbital make-up of the electronic states", "method": {"name": "r²SCAN, with Löwdin's projections of the states", "program": "our DFT code", "known_error": "In our tests on 61 crystals, our DFT code and VASP agreed within 0.05 eV on a centre and 1 point on a share nine times in ten, but another choice of orbitals often changes a share by 10 to 60% of itself, and typically moves a centre by 0.1 eV, or by 0.3 for an early metal's d and 0.7 for a metal's p."}, "notes": ["Our DFT code projects the states on free atoms' orbitals, made orthogonal by Löwdin's method, and our own script averages over energy, so counts and shares are approximate.", "A shell's centre is the mean energy of the middle 80% of its filled states, over all its element's atoms, and its marks are the means around their 10% and 90% points. Its count includes its share of the bonds, so a formally empty shell has one too.", "Energies are from the Fermi level, and states are counted down to −17 eV. A shell may have gaps between its marks, so its centre is a mean and needn't be a level. Weight in a distant band can pull a mark far out, and the centre too.", "Densities of states are of both spins, and are converged to about 5%, except beside narrow peaks and in dips. Those at the Fermi level are averaged over about 0.1 eV, so beside a steep edge they take in its tail.", "The rest of the states lies in shells that aren't named, such as most elements' outer s, or in no orbital, as between the atoms. Most metals' empty p shells aren't projected on, so their neighbours' counts and shares take in part of that weight.", "The d shell of Pr is wide enough to take in part of the neighbours' states, so its weight in the filled states and at the Fermi level can be too high.", "The remaining notes are on the crystal's structure and ground state.", "Pr is calculated as trivalent, with its 4f electrons held in the core, so their moment and levels are left out. Its PAW file is pslibrary's, regenerated with an added f projector that was set by agreement with VASP."], "caution": "The crystal's structure or ground state is in some doubt; see the notes after the results.", "values": {"filled_shells": {"Pr 5d": {"electrons_per_atom": 2.2, "centre_eV": -2.43, "lower_mark_eV": -7.5, "upper_mark_eV": -0.5}, "Ge 4s": {"electrons_per_atom": 1.4, "centre_eV": -8.81, "lower_mark_eV": -11.1, "upper_mark_eV": -5.2}, "Ge 4p": {"electrons_per_atom": 3.0, "centre_eV": -2.86, "lower_mark_eV": -6.5, "upper_mark_eV": -1.2}}, "states_at_the_fermi_level_per_eV_per_atom": 0.27, "mean_states_per_eV_per_atom_in_ranges_from_the_fermi_level": {"−1.5 to 0 eV": 0.3, "−0.3 to 0 eV": 0.27, "0 to 0.3 eV": 0.24, "0 to 1.5 eV": 0.36}, "shares_at_the_fermi_level_percent": {"Pr 5d": 56, "Ge 4p": 35, "Ge 4s": 3, "the rest": 6}, "states_at_the_fermi_level_per_eV_per_atom_of_its_element": {"Pr 5d": 0.6, "Ge 4s": 0.017, "Ge 4p": 0.18}}, "structure": {"cell": {"a": 7.866, "b": 3.965, "c": 10.774}, "sites": [["Li", "4c", 0.0081, 0.25, 0.1107], ["Pr", "4c", 0.3611, 0.25, 0.8651], ["Ge", "4c", 0.2795, 0.25, 0.5687], ["Ge", "4c", 0.342, 0.25, 0.1822]], "relaxed_in": "r²SCAN", "starting_structure": "a measured one from the Crystallography Open Database"}, "ground_state": {"method": "r²SCAN", "program": "our DFT code", "energy_above_hull_meV_per_atom": 0, "magnetic_order_without_4f_moments": "none"}, "notes_on_the_results": {"notes": ["Within 1.5 eV of the Fermi level the density of states, per eV and atom and averaged over about 0.1 eV, is highest (0.53) at +1.35 eV. Within 1.5 eV of the Fermi level it is lowest (0.14) at −0.50 eV.", "The remaining notes are on the crystal's structure and ground state.", "Learned potentials relaxed some other structures of this formula and put them higher, and DFT didn't calculate them, so one may still be lower."]}, "run_times": {"this_property": ["Our DFT code, r²SCAN single point with density of states (16 atoms, 180 k-points, 918-point k-mesh for the density of states): 48 s on 16 vCPUs (AMD EPYC)."]}}